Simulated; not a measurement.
{"formula": "Fr4I3Cl", "space_group": "Cmmm", "property": "electric field gradients and quadrupole couplings", "method": {"name": "r²SCAN+rVV10", "program": "dft", "known_error": "In our tests on 74 crystals, 83 quadrupole couplings of various elements lay typically 10% from the measured ones, and within 25% four times in five, though small ones can be far off."}, "notes": ["The gradients are for atoms at rest. Vzz is the tensor's principal value of largest size. A coupling is the size of eQVzz/h, for the isotope's tabulated quadrupole moment Q (Stone, IAEA, INDC(NDS)-0833, 2021). A site's number counts its element's sites in the structure's order.", "Spin–orbit coupling is left out, which can move the gradients at and beside I. In our tests it moved some heavy elements' by next to nothing, and Bi's in Bi₂Se₃ by over half.", "We haven't compared a gradient at Fr1 and Fr2 with measurement, so the known error doesn't cover it.", "The remaining notes are on the crystal's structure and ground state.", "Nearly all the compounds of Fr from which the hull is built are copies of like elements' compounds, so a missing competing phase is likelier than usual.", "The gap of a halide in r²SCAN+rVV10 is typically 25 to 35% too narrow, by our tests.", "With spin–orbit coupling a gap in r²SCAN+rVV10 is usually too narrow, so it needn't be nearer the real one than the gap without."], "caution": "Some of these results are doubtful; see the notes after them.", "structure": {"cell": {"a": 10.821, "b": 15.281, "c": 5.397}, "sites": [["Fr", "4g", 0.2301, 0, 0], ["Fr", "4j", 0, 0.2385, 0.5], ["I", "2c", 0.5, 0, 0.5], ["I", "4e", 0.25, 0.25, 0], ["Cl", "2d", 0, 0, 0.5]], "relaxed_in": "r²SCAN+rVV10", "starting_structure": "a guess, made by putting other elements into another crystal's structure, with its cell estimated from like compounds, by learned potentials and a fit to DFT's volumes"}, "values": {"sites": {"Fr1": {"Vzz_1e21_V_per_m2": -2.53, "asymmetry": 0.63}, "Fr2": {"Vzz_1e21_V_per_m2": 2.35, "asymmetry": 0.32}, "I1": {"Vzz_1e21_V_per_m2": -1.48, "asymmetry": 0.9, "isotope": "127I", "quadrupole_coupling_size_MHz": 24.7, "highest_NQR_line_MHz": 6.64}, "I2": {"Vzz_1e21_V_per_m2": 1.6, "asymmetry": 0.9, "isotope": "127I", "quadrupole_coupling_size_MHz": 26.6, "highest_NQR_line_MHz": 7.13}, "Cl": {"Vzz_1e21_V_per_m2": 0.32, "asymmetry": 0.59, "Vzz_axis": "along c", "isotope": "35Cl", "quadrupole_coupling_size_MHz": 0.638, "highest_NQR_line_MHz": 0.337}}}, "ground_state": {"method": "r²SCAN+rVV10", "program": "dft", "energy_above_hull_meV_per_atom": 70, "magnetic_order": "none"}, "notes_on_the_results": {"notes": ["By Löwdin's projections, Cl's p orbital along the axis of Vzz holds 1.94 electrons, and the two across it 1.94 each on average. These counts move charge from anions to cations, so they compare only between sites with like neighbours, and to about 0.03 electron. In our tests an imbalance of under 0.2 electron followed the gradient poorly.", "Where the asymmetry is near 1, Vzz's sign and axis say little."]}, "run_times": {"this_property": ["r²SCAN+rVV10 single point with electric field gradients (8 atoms, 96 k-points): 65 s on 4 vCPUs (Intel Xeon).", "r²SCAN+rVV10 single point (8 atoms, 96 k-points): 72 s on 4 vCPUs (Intel Xeon).", "Together these used 9.1 vCPU-minutes."]}}